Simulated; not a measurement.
{"formula": "CoAlIrO6", "space_group": "P-31c", "property": "Mössbauer parameters", "of": {"nucleus": "193Ir"}, "method": {"name": "r²SCAN", "program": "dft", "known_error": "These runs use the DFT code's usual PAW data, as the ground state did."}, "notes": ["The hyperfine field rests on the calculated magnetic order, leaves out its orbital and dipolar parts, which can be as large, and isn't given as a value. It has hardly been tested at this nucleus, and may be several times off.", "Spin–orbit coupling is left out, which can move the gradients at and beside Ir. In our tests it moved some heavy elements' by next to nothing, and Bi's in Bi₂Se₃ by over half.", "The gradients are those of the magnetic state, whose order, uneven filling of the orbitals or slight distortion can give a site a gradient or an asymmetry that the structure's symmetry forbids.", "The gradient at Ir depends on how its open d shell is filled, which spin–orbit coupling, left out here, can change. In our tests on four salts of Fe with nearly degenerate d orbitals, the splittings were mostly 1.6 to 3 times too large.", "The remaining notes are on the crystal's structure and ground state.", "A non-collinear magnetic order, of which none was calculated, may be lower.", "The magnetic orders were compared without spin–orbit coupling, which is strong on Ir, and can change which is lowest.", "r²SCAN+U can choose the wrong magnetic order, or give one to a crystal that really has none."], "caution": "The crystal's structure or ground state is in some doubt; see the notes after the results.", "structure": {"cell": {"a": 4.917, "c": 8.583}, "sites": [["Co", "2b", 0, 0, 0], ["Al", "2c", "1/3", "2/3", 0.25], ["Ir", "2d", "2/3", "1/3", 0.25], ["O", "12i", 0.0042, 0.3519, 0.1318]], "relaxed_in": "r²SCAN+U (U = 2.3 eV on Co)", "starting_structure": "a calculated one from the Alexandria database"}, "values": {"sites": {"Ir": {"isomer_shift_mm_per_s": 0.95, "quadrupole_splitting_mm_per_s": 1.31, "Vzz_1e21_V_per_m2": 8.07, "asymmetry": 0.57, "Vzz_axis": "along c", "contact_hyperfine_field_T": null}}}, "ground_state": {"method": "r²SCAN+U", "program": "dft", "energy_above_hull_meV_per_atom": 122, "magnetic_order": "antiferromagnetic"}, "notes_on_the_results": {"notes": ["The parameters are for atoms at rest. Velocities are for the γ ray of 73 keV. They are calculated without the U, on the structure and in the magnetic order that r²SCAN+U gave. The splitting has the sign of eQVzz, for the ground level's tabulated quadrupole moment Q of +751 mb (Stone, IAEA, INDC(NDS)-0833, 2021).", "At Ir the calculation gives a contact hyperfine field of size 57.2 T.", "By Löwdin's projections in the DFT code, Ir's d orbitals hold 6.58 electrons, and dxy + dx²−y² − (dxz + dyz)/2 − dz² is −0.05, with z along the axis of Vzz. These counts move charge from anions to cations, so they compare only between sites with like neighbours, and to about 0.03 electron. A positive imbalance makes Vzz more positive, but uneven p orbitals, which aren't counted, often outweigh it.", "The isomer shift is against Ir metal, from the density at the nucleus by a straight line that is fitted to the measured shifts of 7 sites. So few sites make the known error itself unsure, and five of them are complex ions, which we calculated in salts of our own choice.", "The remaining notes are on the crystal's structure and ground state.", "In its magnetic order, a distortion strains the crystal by up to 0.5% and shifts atoms by up to 0.01 Å, which is averaged out in the structure that is given.", "The electrons with a U may settle in several states, and this is the lowest that a search found in this cell.", "The crystal comes out as a metal with its U, which suits insulators: a U favours moments, and an order of charges or orbitals that would open a gap can be missed.", "We don't give the band gap with spin–orbit coupling, which is in doubt."]}, "run_times": {"this_property": ["r²SCAN single point with electric field gradients (36 atoms, 270 k-points, spin-polarised): 1.7 min on 16 vCPUs (Intel Xeon).", "r²SCAN single point with electric field gradients on a coarser k-mesh as a check (36 atoms, 160 k-points, spin-polarised): 1.8 min on 16 vCPUs (Intel Xeon).", "r²SCAN single point, 3 runs (36 atoms, spin-polarised): from 36 s (24 k-points) to 3.0 min (224 k-points) on 16 vCPUs (AMD EPYC), summing to 6.5 min.", "Together these used 2.7 vCPU-hours."]}}